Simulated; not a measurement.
{"formula": "TaCo4Ir", "space_group": "F-43m", "property": "magnetocrystalline anisotropy and orbital moments", "method": {"name": "r²SCAN with spin–orbit coupling, by second variation with a local stand-in for r²SCAN's exchange–correlation kernel in the spins' response", "program": "dft", "known_error": "We haven't tested its orbital moments against measurements."}, "notes": ["Orbital moments are means over a site's atoms, within atomic spheres, in second variation, and positive where parallel to the atom's spin.", "The finest k-mesh has 512 points, with 53 empty bands and a smearing of 0.1 eV.", "The remaining notes are on the crystal's structure and ground state.", "r²SCAN puts the magnetic metals Cr, Fe and Co too low in energy beside many of their compounds, so one that has been made can seem unstable, most of all where that element is among its competing phases.", "r²SCAN can give a metal moments that are too large, or that the real one lacks, and can choose the wrong order."], "structure": {"cell": {"a": 6.662}, "sites": [["Ta", "4a", 0, 0, 0], ["Co", "16e", 0.6248, 0.6248, 0.6248], ["Ir", "4c", 0.25, 0.25, 0.25]], "relaxed_in": "r²SCAN", "starting_structure": "a calculated one from the Alexandria database"}, "values": {"anisotropy_constant_MJ_per_m3": null, "spin_magnetisation_T": 1.18, "orbital_moments_μB": {"spins along a": {"Ta": -0.006, "Co": 0.064, "Ir": 0.081}}}, "ground_state": {"method": "r²SCAN", "program": "dft", "energy_above_hull_meV_per_atom": 16, "magnetic_order": "ferromagnetic"}, "notes_on_the_results": {"notes": ["Spin–orbit coupling is added to the collinear state by second variation. In r²SCAN the spin moments within atomic spheres are Ta −0.28, Co 1.94, Ir 0.53 μB.", "The crystal and its order are cubic, so to second order in the coupling no direction is favoured. The fourth-order constant that is left isn't calculated. In a metal it is usually some hundredths of a MJ/m³, but can be much more where an atom has a large orbital moment."]}, "run_times": {"this_property": ["r²SCAN single point with force-theorem magnetic anisotropy (6 atoms, 8×8×8 k-mesh, spin-polarised): 54 s on 4 vCPUs (Intel Xeon)."]}}